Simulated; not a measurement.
{"formula": "GaZr4N3", "space_group": "P6_3/mmc", "property": "phonon spectrum", "method": {"name": "harmonic phonons by finite displacements in r²SCAN", "program": "The DFT code for the forces and phonopy 4.13 for the interpolation, with our own scripts for the force constants and sums", "known_error": "In our tests on crystals that r²SCAN makes metals without moments, the entropy at 298 K was typically 2% from the measured one and at worst 13% too low (13 crystals), the highest optical frequency at Γ, without any longitudinal shift, typically 4% and at worst 14% (14), and the zone's boundary wasn't tested."}, "notes": ["The force constants are from frozen waves at 8 distinct wavevectors, on a superlattice that is at least 12 Å across. The softest waves were calculated again with more k-points.", "The electrons are smeared by 0.15 eV, which weakens any anomaly that comes from the Fermi surface.", "The sums over the modes are given whether or not the crystal survives to each temperature, and leave out anharmonicity, thermal expansion and the electrons' part.", "The k-points can move a metal's low modes far: in our tests a denser mesh raised one by half in one metal, and made a large imaginary one real in another.", "An instability that the Fermi surface causes between the calculated wavevectors could be missed, as could a weak one to a uniform strain.", "The Debye temperature is that of a Debye spectrum with the same mean frequency, and can lie far from the usual one, which rests on the sound waves.", "The dispersion's lines are in the reciprocal axes of the conventional cell, and run from Γ up to the wave that doubles the primitive cell. A point with * is interpolated, which is least sure for the lowest branches, and can make a real mode imaginary."], "structure": {"cell": {"a": 3.249, "c": 24.63}, "sites": [["Ga", "2c", "1/3", "2/3", 0.25], ["Zr", "4e", 0, 0, 0.159], ["Zr", "4f", "1/3", "2/3", 0.0553], ["N", "2a", 0, 0, 0], ["N", "4f", "1/3", "2/3", 0.6069]], "relaxed_in": "r²SCAN", "starting_structure": "a calculated one from the Open Quantum Materials Database"}, "values": {"has_imaginary_modes": false, "highest_frequency_cm-1": 544, "optical_frequencies_at_gamma_cm-1": [51, 51, 65, 65, 78, 99, 99, 100, 100, 102, 114, 114, 142, 142, 144, 144, 160, 160, 160, 161, 161, 184, 228, 239, 265, 276, 284, 451, 451, 451, 451, 471, 473, 473, 477, 502, 508, 519, 519, 519, 519, 529, 529, 530, 530], "frequencies_at_zone_boundary_cm-1": {"A": [29, 29, 29, 29, 44, 44, 82, 82, 82, 82, 110, 110, 110, 110, 133, 133, 143, 143, 143, 143, 160, 160, 160, 160, 206, 206, 255, 255, 281, 281, 450, 450, 450, 450, 471, 471, 476, 476, 505, 505, 519, 519, 519, 519, 529, 529, 529, 529], "M": [83, 83, 84, 84, 168, 170, 171, 171, 179, 179, 181, 181, 191, 193, 194, 199, 201, 202, 204, 209, 221, 222, 238, 240, 240, 244, 245, 254, 258, 259, 458, 458, 469, 471, 471, 472, 478, 479, 496, 496, 497, 499, 505, 507, 526, 528, 530, 532], "L": [83, 83, 84, 84, 169, 169, 171, 171, 180, 180, 180, 180, 192, 192, 195, 195, 201, 201, 207, 207, 221, 221, 239, 239, 241, 241, 250, 250, 259, 259, 458, 458, 468, 468, 472, 472, 478, 478, 496, 496, 499, 499, 506, 506, 527, 527, 531, 531]}, "dispersion_cm-1": {"(ζ, 0, 0)": {"ζ = 0": [0, 0, 0, 51, 51, 65, 65, 78, 99, 99, 100, 100, 102, 114, 114, 142, 142, 144, 144, 160, 160, 160, 161, 161, 184, 228, 239, 265, 276, 284, 451, 451, 451, 451, 471, 473, 473, 477, 502, 508, 519, 519, 519, 519, 529, 529, 530, 530], "ζ = 1/4": [85, 86, 86, 92, 121, 129, 129, 130, 140, 141, 141, 153, 163, 164, 165, 168, 180, 182, 182, 185, 196, 199, 202, 204, 219, 231, 233, 248, 254, 259, 452, 452, 456, 456, 469, 473, 476, 476, 486, 487, 516, 516, 527, 528, 529, 530, 533, 533], "ζ = 1/2": [83, 83, 84, 84, 168, 170, 171, 171, 179, 179, 181, 181, 191, 193, 194, 199, 201, 202, 204, 209, 221, 222, 238, 240, 240, 244, 245, 254, 258, 259, 458, 458, 469, 471, 471, 472, 478, 479, 496, 496, 497, 499, 505, 507, 526, 528, 530, 532]}, "(ζ, ζ, 0)": {"ζ = 0": [0, 0, 0, 51, 51, 65, 65, 78, 99, 99, 100, 100, 102, 114, 114, 142, 142, 144, 144, 160, 160, 160, 161, 161, 184, 228, 239, 265, 276, 284, 451, 451, 451, 451, 471, 473, 473, 477, 502, 508, 519, 519, 519, 519, 529, 529, 530, 530], "ζ = 1/3*": [78, 78, 98, 98, 169, 169, 176, 176, 182, 182, 190, 192, 192, 194, 203, 203, 219, 219, 219, 222, 222, 227, 227, 233, 234, 234, 241, 241, 244, 244, 454, 454, 455, 455, 465, 468, 487, 487, 494, 494, 512, 512, 512, 512, 522, 524, 542, 544], "ζ = 1/2": [83, 83, 84, 84, 168, 170, 171, 171, 179, 179, 181, 181, 191, 193, 194, 199, 201, 202, 204, 209, 221, 222, 238, 240, 240, 244, 245, 254, 258, 259, 458, 458, 469, 471, 471, 472, 478, 479, 496, 496, 497, 499, 505, 507, 526, 528, 530, 532]}, "(0, 0, ζ)": {"ζ = 0": [0, 0, 0, 51, 51, 65, 65, 78, 99, 99, 100, 100, 102, 114, 114, 142, 142, 144, 144, 160, 160, 160, 161, 161, 184, 228, 239, 265, 276, 284, 451, 451, 451, 451, 471, 473, 473, 477, 502, 508, 519, 519, 519, 519, 529, 529, 530, 530], "ζ = 1/4*": [15, 15, 22, 43, 43, 65, 72, 72, 92, 92, 106, 106, 113, 113, 114, 142, 142, 144, 144, 150, 160, 160, 161, 161, 192, 219, 246, 262, 278, 283, 451, 451, 451, 451, 470, 472, 474, 477, 503, 507, 519, 519, 519, 519, 529, 529, 529, 529], "ζ = 1/2": [29, 29, 29, 29, 44, 44, 82, 82, 82, 82, 110, 110, 110, 110, 133, 133, 143, 143, 143, 143, 160, 160, 160, 160, 206, 206, 255, 255, 281, 281, 450, 450, 450, 450, 471, 471, 476, 476, 505, 505, 519, 519, 519, 519, 529, 529, 529, 529]}}, "density_of_states": {"bin_width_cm-1": 40, "percent_of_modes": [0, 2, 9, 7, 21, 16, 8, 0, 0, 0, 0, 15, 12, 10]}, "mean_frequency_cm-1": 297, "mean_frequency_by_element_cm-1": {"Ga": 132, "Zr": 199, "N": 483}, "debye_temperature_of_the_mean_frequency_K": 570, "widest_gap_cm-1": 166, "branch_groups": [{"branches": 30, "range_cm-1": [0, 284], "kinetic_energy_percent": {"Zr": 78, "Ga": 20}}, {"branches": 18, "range_cm-1": [450, 544], "kinetic_energy_percent": {"N": 97}}], "zero_point_energy_meV_per_atom": 55.2, "vibrational_free_energy_meV_per_atom": {"50 K": 55, "100 K": 53, "200 K": 43, "298 K": 23, "600 K": -74, "1000 K": -259}, "vibrational_entropy_J_per_K_mol_atoms": {"50 K": 1.3, "100 K": 5.6, "200 K": 14.9, "298 K": 22.5, "600 K": 38.1, "1000 K": 50.4}, "isochoric_heat_capacity_J_per_K_mol_atoms": {"50 K": 3.3, "100 K": 9.6, "200 K": 17.1, "298 K": 20.5, "600 K": 23.7, "1000 K": 24.5}, "isochoric_specific_heat_at_298_K_J_per_g_K": 0.345, "mean_on_site_force_constant_N_per_m": {"Ga": 86, "Zr": 234, "N": 196}, "rms_displacement_along_one_axis_at_298_K_Å": {"Ga": 0.098, "Zr": 0.055, "N": 0.063}, "rms_displacement_along_one_axis_at_0_K_Å": {"Ga": 0.047, "Zr": 0.032, "N": 0.051}, "rms_displacement_by_axis_at_298_K_Å": {"Ga": {"c": 0.059, "perpendicular to c": 0.112}, "Zr": {"c": 0.055, "perpendicular to c": 0.055}, "N": {"c": 0.065, "perpendicular to c": 0.062}}}, "ground_state": {"method": "r²SCAN", "program": "dft", "energy_above_hull_meV_per_atom": 33, "magnetic_order": "none"}, "notes_on_the_results": {"notes": ["The zone's boundary is listed only where a wave doubles the cell. The softest mode there has 78% of its kinetic energy on Zr and 14% on Ga, and moves the atoms mostly perpendicular to c."]}, "run_times": {"this_property": ["r²SCAN single point (16 atoms, 512 k-points): 17 s on 4 vCPUs (AMD EPYC).", "r²SCAN single point, 66 runs: from 27 s (16 atoms, 1,600 k-points) to 10 min (64 atoms, 128 k-points) on 16 vCPUs, summing to 4.1 h.", "phonopy, phonon spectrum and thermal properties from given force constants (16 atoms): 2 s on 4 vCPUs (AMD EPYC).", "phonopy, phonon density of states from given force constants (16 atoms): 2 s on 4 vCPUs (AMD EPYC).", "phonopy, phonon dispersion from given force constants (16 atoms): 2 s on 4 vCPUs (AMD EPYC).", "Together these used 66 vCPU-hours."]}}